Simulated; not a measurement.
{"series": "A molecule breaks one of a surface atom's bonds (the etchant: HF; the proton's relay: none; the surface: Si(100)-(2×1), with one F on each dimer atom; the site: 1; the atom's end groups: F; the atom's bonds to the solid: 3; the O atoms in its back bonds: 1; the kind of bond: one to the solid)", "what_changes": "the bond", "about": "These values are gathered from the members' own records, and the series may have further members that aren't given here. A pair of members is compared in the methods that have both. The methods disagree on it if two put it in opposite orders, each by more than any stated margin, and it's otherwise too close to tell if one is within that margin. Signs are counted likewise. A percentage is null where the mean size is within the margin. Agreement between methods doesn't show that they're right.", "quantities": [{"quantity": "the barrier from the lowest earlier minimum on the surface to the saddle, in eV", "methods_and_checks": ["Plane-wave PAW DFT on slabs in VASP 6.6.1, with no zero-point terms. A learned potential proposed the structures, r²SCAN+rVV10 converged them, and any other method is a single point on those. Where 17 saddles from the same search were set against experiments, mostly for small molecules on silicon and metals, r²SCAN+rVV10's energy from the gas was off by 0.38 eV on average (70% of their mean size), and too low in 16. Against seven measured activation energies of eliminations from silanes, halodisilanes and germanes in the gas, r²SCAN+rVV10 with zero-point terms was off by 0.18 eV on average (8%), and missed our mark on the changes between like reactions (0.28 eV off, or about 100% of their mean size). On those molecules ωB97M-V (7%) and CCSD(T) (5%) met our marks. The highest step of one atom's removal didn't predict the measured activation energies of eight whole etches of Si and SiO₂, and missed our mark. Three of those, all by halogens or their atoms, had a stage for which no path to a stable product was found, and the other five were off by 0.8 eV on average (about 80%). These checks, and any counts of repeated searches, are from calculations in our DFT code, another code. The quickest 26 of 28 steps that were searched afresh in both codes had the same sort of outcome, though in one a search found only a part of the path. Their r²SCAN+rVV10 barriers and other energies differed by a mean 0.018 eV (under 2%), and by at most 0.05 eV but for two reaction energies (0.13 and 0.28 eV), whose searches probably found different products. The other 2 weren't compared. RPBE has no dispersion term, so can put a state that dispersion binds, as it does a large adsorbed molecule, far too high. The methods' agreement is therefore also counted without it. A value “on a cluster” is a hybrid's on the slab, corrected to the named method on a cluster that is cut from it, and so isn't independent of that hybrid's."], "members": [{"member": "to *O (a back bond)", "note": "The bond may stay as a dative one, so this is an addition across it.", "r²SCAN+rVV10": 1.13, "CCSD(T) on a cluster": 1.35, "HSE06-D3(BJ)": 1.21, "rev-vdW-DF2": 1.05, "RPBE": 1.13, "ωB97M-V on a cluster": 1.23}, {"member": "to *Si (a back bond)", "r²SCAN+rVV10": 1.53, "HSE06-D3(BJ)": 1.6, "rev-vdW-DF2": 1.47, "RPBE": 1.48, "ωB97M-V on a cluster": 1.65}, {"member": "to *SiF (a dimer bond)", "r²SCAN+rVV10": 1.63, "CCSD(T) on a cluster": 1.87, "HSE06-D3(BJ)": 1.68, "rev-vdW-DF2": 1.52, "RPBE": 1.49, "ωB97M-V on a cluster": 1.73}], "agreement": {"margin": 0.03, "all methods but CCSD(T) on a cluster and RPBE and ωB97M-V on a cluster": {"on_each_member's_sign": {"agree": 3, "disagree": 0}, "on_each_pair's_order": {"agree": 3, "disagree": 0}}, "all methods": {"on_each_member's_sign": {"agree": 3, "disagree": 0}, "on_each_pair's_order": {"agree": 2, "disagree": 0, "too_close_to_tell": 1}}, "HSE06-D3(BJ) against r²SCAN+rVV10": {"on_each_member's_sign": {"agree": 3, "disagree": 0}, "on_each_pair's_order": {"agree": 3, "disagree": 0}, "mean_difference": 0.0667, "mean_absolute_difference_as_percent_of_the_mean_size": 4.7, "mean_absolute_difference_in_changes_between_members_as_percent_of_their_mean_size": 6.0}, "rev-vdW-DF2 against r²SCAN+rVV10": {"on_each_member's_sign": {"agree": 3, "disagree": 0}, "on_each_pair's_order": {"agree": 3, "disagree": 0}, "mean_difference": -0.0833, "mean_absolute_difference_as_percent_of_the_mean_size": 5.8, "mean_absolute_difference_in_changes_between_members_as_percent_of_their_mean_size": 10.0}, "RPBE against r²SCAN+rVV10": {"on_each_member's_sign": {"agree": 3, "disagree": 0}, "on_each_pair's_order": {"agree": 2, "disagree": 0, "too_close_to_tell": 1}, "mean_difference": -0.0633, "mean_absolute_difference_as_percent_of_the_mean_size": 4.4, "mean_absolute_difference_in_changes_between_members_as_percent_of_their_mean_size": 28.0}, "ωB97M-V on a cluster against r²SCAN+rVV10": {"on_each_member's_sign": {"agree": 3, "disagree": 0}, "on_each_pair's_order": {"agree": 3, "disagree": 0}, "mean_difference": 0.107, "mean_absolute_difference_as_percent_of_the_mean_size": 7.5, "mean_absolute_difference_in_changes_between_members_as_percent_of_their_mean_size": 4.0}, "CCSD(T) on a cluster against r²SCAN+rVV10": {"on_each_member's_sign": {"agree": 2, "disagree": 0}, "on_each_pair's_order": {"agree": 1, "disagree": 0}, "mean_difference": 0.23, "mean_absolute_difference_as_percent_of_the_mean_size": 16.7, "mean_absolute_difference_in_changes_between_members_as_percent_of_their_mean_size": 4.0}}}, {"quantity": "the largest rise on the whole way from the reactants to the products, any desorption included, in eV", "methods_and_checks": ["Plane-wave PAW DFT on slabs in VASP 6.6.1, with no zero-point terms. A learned potential proposed the structures, r²SCAN+rVV10 converged them, and any other method is a single point on those. Where 17 saddles from the same search were set against experiments, mostly for small molecules on silicon and metals, r²SCAN+rVV10's energy from the gas was off by 0.38 eV on average (70% of their mean size), and too low in 16. Against seven measured activation energies of eliminations from silanes, halodisilanes and germanes in the gas, r²SCAN+rVV10 with zero-point terms was off by 0.18 eV on average (8%), and missed our mark on the changes between like reactions (0.28 eV off, or about 100% of their mean size). On those molecules ωB97M-V (7%) and CCSD(T) (5%) met our marks. The highest step of one atom's removal didn't predict the measured activation energies of eight whole etches of Si and SiO₂, and missed our mark. Three of those, all by halogens or their atoms, had a stage for which no path to a stable product was found, and the other five were off by 0.8 eV on average (about 80%). These checks, and any counts of repeated searches, are from calculations in our DFT code, another code. The quickest 26 of 28 steps that were searched afresh in both codes had the same sort of outcome, though in one a search found only a part of the path. Their r²SCAN+rVV10 barriers and other energies differed by a mean 0.018 eV (under 2%), and by at most 0.05 eV but for two reaction energies (0.13 and 0.28 eV), whose searches probably found different products. The other 2 weren't compared. RPBE has no dispersion term, so can put a state that dispersion binds, as it does a large adsorbed molecule, far too high. The methods' agreement is therefore also counted without it. A value “on a cluster” is a hybrid's on the slab, corrected to the named method on a cluster that is cut from it, and so isn't independent of that hybrid's."], "members": [{"member": "to *O (a back bond)", "note": "The bond may stay as a dative one, so this is an addition across it.", "r²SCAN+rVV10": 1.13, "CCSD(T) on a cluster": 1.35, "HSE06-D3(BJ)": 1.21, "rev-vdW-DF2": 1.05, "RPBE": 1.13, "ωB97M-V on a cluster": 1.23}, {"member": "to *Si (a back bond)", "r²SCAN+rVV10": 1.53, "HSE06-D3(BJ)": 1.6, "rev-vdW-DF2": 1.47, "RPBE": 1.48, "ωB97M-V on a cluster": 1.65}, {"member": "to *SiF (a dimer bond)", "r²SCAN+rVV10": 1.63, "CCSD(T) on a cluster": 1.87, "HSE06-D3(BJ)": 1.68, "rev-vdW-DF2": 1.52, "RPBE": 1.49, "ωB97M-V on a cluster": 1.73}], "agreement": {"margin": 0.03, "all methods but CCSD(T) on a cluster and RPBE and ωB97M-V on a cluster": {"on_each_member's_sign": {"agree": 3, "disagree": 0}, "on_each_pair's_order": {"agree": 3, "disagree": 0}}, "all methods": {"on_each_member's_sign": {"agree": 3, "disagree": 0}, "on_each_pair's_order": {"agree": 2, "disagree": 0, "too_close_to_tell": 1}}, "HSE06-D3(BJ) against r²SCAN+rVV10": {"on_each_member's_sign": {"agree": 3, "disagree": 0}, "on_each_pair's_order": {"agree": 3, "disagree": 0}, "mean_difference": 0.0667, "mean_absolute_difference_as_percent_of_the_mean_size": 4.7, "mean_absolute_difference_in_changes_between_members_as_percent_of_their_mean_size": 6.0}, "rev-vdW-DF2 against r²SCAN+rVV10": {"on_each_member's_sign": {"agree": 3, "disagree": 0}, "on_each_pair's_order": {"agree": 3, "disagree": 0}, "mean_difference": -0.0833, "mean_absolute_difference_as_percent_of_the_mean_size": 5.8, "mean_absolute_difference_in_changes_between_members_as_percent_of_their_mean_size": 10.0}, "RPBE against r²SCAN+rVV10": {"on_each_member's_sign": {"agree": 3, "disagree": 0}, "on_each_pair's_order": {"agree": 2, "disagree": 0, "too_close_to_tell": 1}, "mean_difference": -0.0633, "mean_absolute_difference_as_percent_of_the_mean_size": 4.4, "mean_absolute_difference_in_changes_between_members_as_percent_of_their_mean_size": 28.0}, "ωB97M-V on a cluster against r²SCAN+rVV10": {"on_each_member's_sign": {"agree": 3, "disagree": 0}, "on_each_pair's_order": {"agree": 3, "disagree": 0}, "mean_difference": 0.107, "mean_absolute_difference_as_percent_of_the_mean_size": 7.5, "mean_absolute_difference_in_changes_between_members_as_percent_of_their_mean_size": 4.0}, "CCSD(T) on a cluster against r²SCAN+rVV10": {"on_each_member's_sign": {"agree": 2, "disagree": 0}, "on_each_pair's_order": {"agree": 1, "disagree": 0}, "mean_difference": 0.23, "mean_absolute_difference_as_percent_of_the_mean_size": 16.7, "mean_absolute_difference_in_changes_between_members_as_percent_of_their_mean_size": 4.0}}}, {"quantity": "the saddle's energy from the gas, in eV", "methods_and_checks": ["Plane-wave PAW DFT on slabs in VASP 6.6.1, with no zero-point terms. A learned potential proposed the structures, r²SCAN+rVV10 converged them, and any other method is a single point on those. Where 17 saddles from the same search were set against experiments, mostly for small molecules on silicon and metals, r²SCAN+rVV10's energy from the gas was off by 0.38 eV on average (70% of their mean size), and too low in 16. Against seven measured activation energies of eliminations from silanes, halodisilanes and germanes in the gas, r²SCAN+rVV10 with zero-point terms was off by 0.18 eV on average (8%), and missed our mark on the changes between like reactions (0.28 eV off, or about 100% of their mean size). On those molecules ωB97M-V (7%) and CCSD(T) (5%) met our marks. The highest step of one atom's removal didn't predict the measured activation energies of eight whole etches of Si and SiO₂, and missed our mark. Three of those, all by halogens or their atoms, had a stage for which no path to a stable product was found, and the other five were off by 0.8 eV on average (about 80%). These checks, and any counts of repeated searches, are from calculations in our DFT code, another code. The quickest 26 of 28 steps that were searched afresh in both codes had the same sort of outcome, though in one a search found only a part of the path. Their r²SCAN+rVV10 barriers and other energies differed by a mean 0.018 eV (under 2%), and by at most 0.05 eV but for two reaction energies (0.13 and 0.28 eV), whose searches probably found different products. The other 2 weren't compared. RPBE has no dispersion term, so can put a state that dispersion binds, as it does a large adsorbed molecule, far too high. The methods' agreement is therefore also counted without it. A value “on a cluster” is a hybrid's on the slab, corrected to the named method on a cluster that is cut from it, and so isn't independent of that hybrid's."], "members": [{"member": "to *O (a back bond)", "note": "The bond may stay as a dative one, so this is an addition across it.", "r²SCAN+rVV10": 0.69, "CCSD(T) on a cluster": 1.01, "HSE06-D3(BJ)": 0.87, "rev-vdW-DF2": 0.68, "RPBE": 1.12, "ωB97M-V on a cluster": 0.87}, {"member": "to *Si (a back bond)", "r²SCAN+rVV10": 1.07, "HSE06-D3(BJ)": 1.24, "rev-vdW-DF2": 1.09, "RPBE": 1.46, "ωB97M-V on a cluster": 1.26}, {"member": "to *SiF (a dimer bond)", "r²SCAN+rVV10": 1.16, "CCSD(T) on a cluster": 1.52, "HSE06-D3(BJ)": 1.33, "rev-vdW-DF2": 1.13, "RPBE": 1.46, "ωB97M-V on a cluster": 1.35}], "agreement": {"margin": 0.03, "all methods but CCSD(T) on a cluster and RPBE and ωB97M-V on a cluster": {"on_each_member's_sign": {"agree": 3, "disagree": 0}, "on_each_pair's_order": {"agree": 3, "disagree": 0}}, "all methods": {"on_each_member's_sign": {"agree": 3, "disagree": 0}, "on_each_pair's_order": {"agree": 2, "disagree": 0, "too_close_to_tell": 1}}, "HSE06-D3(BJ) against r²SCAN+rVV10": {"on_each_member's_sign": {"agree": 3, "disagree": 0}, "on_each_pair's_order": {"agree": 3, "disagree": 0}, "mean_difference": 0.173, "mean_absolute_difference_as_percent_of_the_mean_size": 17.8, "mean_absolute_difference_in_changes_between_members_as_percent_of_their_mean_size": 2.1}, "rev-vdW-DF2 against r²SCAN+rVV10": {"on_each_member's_sign": {"agree": 3, "disagree": 0}, "on_each_pair's_order": {"agree": 3, "disagree": 0}, "mean_difference": -0.00667, "mean_absolute_difference_as_percent_of_the_mean_size": 2.1, "mean_absolute_difference_in_changes_between_members_as_percent_of_their_mean_size": 10.6}, "RPBE against r²SCAN+rVV10": {"on_each_member's_sign": {"agree": 3, "disagree": 0}, "on_each_pair's_order": {"agree": 2, "disagree": 0, "too_close_to_tell": 1}, "mean_difference": 0.373, "mean_absolute_difference_as_percent_of_the_mean_size": 38.4, "mean_absolute_difference_in_changes_between_members_as_percent_of_their_mean_size": 27.7}, "ωB97M-V on a cluster against r²SCAN+rVV10": {"on_each_member's_sign": {"agree": 3, "disagree": 0}, "on_each_pair's_order": {"agree": 3, "disagree": 0}, "mean_difference": 0.187, "mean_absolute_difference_as_percent_of_the_mean_size": 19.2, "mean_absolute_difference_in_changes_between_members_as_percent_of_their_mean_size": 2.1}, "CCSD(T) on a cluster against r²SCAN+rVV10": {"on_each_member's_sign": {"agree": 2, "disagree": 0}, "on_each_pair's_order": {"agree": 1, "disagree": 0}, "mean_difference": 0.34, "mean_absolute_difference_as_percent_of_the_mean_size": 36.8, "mean_absolute_difference_in_changes_between_members_as_percent_of_their_mean_size": 8.5}}}, {"quantity": "the adsorption energy, in eV", "methods_and_checks": ["Plane-wave PAW DFT on slabs in VASP 6.6.1, with no zero-point terms. A learned potential proposed the structures, r²SCAN+rVV10 converged them, and any other method is a single point on those. Where 17 saddles from the same search were set against experiments, mostly for small molecules on silicon and metals, r²SCAN+rVV10's energy from the gas was off by 0.38 eV on average (70% of their mean size), and too low in 16. Against seven measured activation energies of eliminations from silanes, halodisilanes and germanes in the gas, r²SCAN+rVV10 with zero-point terms was off by 0.18 eV on average (8%), and missed our mark on the changes between like reactions (0.28 eV off, or about 100% of their mean size). On those molecules ωB97M-V (7%) and CCSD(T) (5%) met our marks. The highest step of one atom's removal didn't predict the measured activation energies of eight whole etches of Si and SiO₂, and missed our mark. Three of those, all by halogens or their atoms, had a stage for which no path to a stable product was found, and the other five were off by 0.8 eV on average (about 80%). These checks, and any counts of repeated searches, are from calculations in our DFT code, another code. The quickest 26 of 28 steps that were searched afresh in both codes had the same sort of outcome, though in one a search found only a part of the path. Their r²SCAN+rVV10 barriers and other energies differed by a mean 0.018 eV (under 2%), and by at most 0.05 eV but for two reaction energies (0.13 and 0.28 eV), whose searches probably found different products. The other 2 weren't compared. RPBE has no dispersion term, so can put a state that dispersion binds, as it does a large adsorbed molecule, far too high. The methods' agreement is therefore also counted without it. A value “on a cluster” is a hybrid's on the slab, corrected to the named method on a cluster that is cut from it, and so isn't independent of that hybrid's."], "members": [{"member": "to *O (a back bond)", "note": "The bond may stay as a dative one, so this is an addition across it.", "r²SCAN+rVV10": -0.44, "CCSD(T) on a cluster": -0.34, "HSE06-D3(BJ)": -0.34, "rev-vdW-DF2": -0.37, "RPBE": -0.01, "ωB97M-V on a cluster": -0.36}, {"member": "to *Si (a back bond)", "r²SCAN+rVV10": -0.47, "HSE06-D3(BJ)": -0.36, "rev-vdW-DF2": -0.39, "RPBE": -0.02, "ωB97M-V on a cluster": -0.39}, {"member": "to *SiF (a dimer bond)", "r²SCAN+rVV10": -0.47, "CCSD(T) on a cluster": -0.35, "HSE06-D3(BJ)": -0.36, "rev-vdW-DF2": -0.39, "RPBE": -0.02, "ωB97M-V on a cluster": -0.38}], "agreement": {"margin": 0.03, "all methods but CCSD(T) on a cluster and RPBE and ωB97M-V on a cluster": {"on_each_member's_sign": {"agree": 3, "disagree": 0}, "on_each_pair's_order": {"agree": 0, "disagree": 0, "too_close_to_tell": 3}}, "all methods": {"on_each_member's_sign": {"agree": 0, "disagree": 0, "too_close_to_tell": 3}, "on_each_pair's_order": {"agree": 0, "disagree": 0, "too_close_to_tell": 3}}, "HSE06-D3(BJ) against r²SCAN+rVV10": {"on_each_member's_sign": {"agree": 3, "disagree": 0}, "on_each_pair's_order": {"agree": 0, "disagree": 0, "too_close_to_tell": 3}, "mean_difference": 0.107, "mean_absolute_difference_as_percent_of_the_mean_size": 23.2, "mean_absolute_difference_in_changes_between_members_as_percent_of_their_mean_size": null}, "rev-vdW-DF2 against r²SCAN+rVV10": {"on_each_member's_sign": {"agree": 3, "disagree": 0}, "on_each_pair's_order": {"agree": 0, "disagree": 0, "too_close_to_tell": 3}, "mean_difference": 0.0767, "mean_absolute_difference_as_percent_of_the_mean_size": 16.7, "mean_absolute_difference_in_changes_between_members_as_percent_of_their_mean_size": null}, "RPBE against r²SCAN+rVV10": {"on_each_member's_sign": {"agree": 0, "disagree": 0, "too_close_to_tell": 3}, "on_each_pair's_order": {"agree": 0, "disagree": 0, "too_close_to_tell": 3}, "mean_difference": 0.443, "mean_absolute_difference_as_percent_of_the_mean_size": 96.4, "mean_absolute_difference_in_changes_between_members_as_percent_of_their_mean_size": null}, "ωB97M-V on a cluster against r²SCAN+rVV10": {"on_each_member's_sign": {"agree": 3, "disagree": 0}, "on_each_pair's_order": {"agree": 0, "disagree": 0, "too_close_to_tell": 3}, "mean_difference": 0.0833, "mean_absolute_difference_as_percent_of_the_mean_size": 18.1, "mean_absolute_difference_in_changes_between_members_as_percent_of_their_mean_size": null}, "CCSD(T) on a cluster against r²SCAN+rVV10": {"on_each_member's_sign": {"agree": 2, "disagree": 0}, "on_each_pair's_order": {"agree": 0, "disagree": 0, "too_close_to_tell": 1}, "mean_difference": 0.11, "mean_absolute_difference_as_percent_of_the_mean_size": 24.2, "mean_absolute_difference_in_changes_between_members_as_percent_of_their_mean_size": null}}}, {"quantity": "the reaction energy, in eV", "methods_and_checks": ["Plane-wave PAW DFT on slabs in VASP 6.6.1, with no zero-point terms. A learned potential proposed the structures, r²SCAN+rVV10 converged them, and any other method is a single point on those. Where 17 saddles from the same search were set against experiments, mostly for small molecules on silicon and metals, r²SCAN+rVV10's energy from the gas was off by 0.38 eV on average (70% of their mean size), and too low in 16. Against seven measured activation energies of eliminations from silanes, halodisilanes and germanes in the gas, r²SCAN+rVV10 with zero-point terms was off by 0.18 eV on average (8%), and missed our mark on the changes between like reactions (0.28 eV off, or about 100% of their mean size). On those molecules ωB97M-V (7%) and CCSD(T) (5%) met our marks. The highest step of one atom's removal didn't predict the measured activation energies of eight whole etches of Si and SiO₂, and missed our mark. Three of those, all by halogens or their atoms, had a stage for which no path to a stable product was found, and the other five were off by 0.8 eV on average (about 80%). These checks, and any counts of repeated searches, are from calculations in our DFT code, another code. The quickest 26 of 28 steps that were searched afresh in both codes had the same sort of outcome, though in one a search found only a part of the path. Their r²SCAN+rVV10 barriers and other energies differed by a mean 0.018 eV (under 2%), and by at most 0.05 eV but for two reaction energies (0.13 and 0.28 eV), whose searches probably found different products. The other 2 weren't compared. RPBE has no dispersion term, so can put a state that dispersion binds, as it does a large adsorbed molecule, far too high. The methods' agreement is therefore also counted without it. A value “on a cluster” is a hybrid's on the slab, corrected to the named method on a cluster that is cut from it, and so isn't independent of that hybrid's."], "members": [{"member": "to *O (a back bond)", "note": "The bond may stay as a dative one, so this is an addition across it. It's to the lowest product found. The path's own is +0.23 eV in r²SCAN+rVV10.", "r²SCAN+rVV10": -0.02, "HSE06-D3(BJ)": 0.14, "rev-vdW-DF2": 0.03, "RPBE": 0.5}, {"member": "to *Si (a back bond)", "r²SCAN+rVV10": -1.49, "HSE06-D3(BJ)": -1.25, "rev-vdW-DF2": -1.29, "RPBE": -0.93, "ωB97M-V on a cluster": -1.47}, {"member": "to *SiF (a dimer bond)", "r²SCAN+rVV10": -2.04, "CCSD(T) on a cluster": -1.99, "HSE06-D3(BJ)": -1.77, "rev-vdW-DF2": -1.76, "RPBE": -1.28, "ωB97M-V on a cluster": -2.02}], "agreement": {"margin": 0.03, "all methods but RPBE and ωB97M-V on a cluster and CCSD(T) on a cluster": {"on_each_member's_sign": {"agree": 2, "disagree": 0, "too_close_to_tell": 1}, "on_each_pair's_order": {"agree": 3, "disagree": 0}}, "all methods": {"on_each_member's_sign": {"agree": 2, "disagree": 0, "too_close_to_tell": 1}, "on_each_pair's_order": {"agree": 3, "disagree": 0}}, "HSE06-D3(BJ) against r²SCAN+rVV10": {"on_each_member's_sign": {"agree": 2, "disagree": 0, "too_close_to_tell": 1}, "on_each_pair's_order": {"agree": 3, "disagree": 0}, "mean_difference": 0.223, "mean_absolute_difference_as_percent_of_the_mean_size": 18.9, "mean_absolute_difference_in_changes_between_members_as_percent_of_their_mean_size": 5.4}, "rev-vdW-DF2 against r²SCAN+rVV10": {"on_each_member's_sign": {"agree": 2, "disagree": 0, "too_close_to_tell": 1}, "on_each_pair's_order": {"agree": 3, "disagree": 0}, "mean_difference": 0.177, "mean_absolute_difference_as_percent_of_the_mean_size": 14.9, "mean_absolute_difference_in_changes_between_members_as_percent_of_their_mean_size": 11.4}, "RPBE against r²SCAN+rVV10": {"on_each_member's_sign": {"agree": 2, "disagree": 0, "too_close_to_tell": 1}, "on_each_pair's_order": {"agree": 3, "disagree": 0}, "mean_difference": 0.613, "mean_absolute_difference_as_percent_of_the_mean_size": 51.8, "mean_absolute_difference_in_changes_between_members_as_percent_of_their_mean_size": 11.9}, "ωB97M-V on a cluster against r²SCAN+rVV10": {"on_each_member's_sign": {"agree": 2, "disagree": 0}, "on_each_pair's_order": {"agree": 1, "disagree": 0}, "mean_difference": 0.02, "mean_absolute_difference_as_percent_of_the_mean_size": 1.1, "mean_absolute_difference_in_changes_between_members_as_percent_of_their_mean_size": 0.0}}}]}